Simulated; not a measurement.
{"formula": "Ni8AlAs2", "space_group": "Immm", "property": "relaxed structure and formation energy", "method": {"name": "r²SCAN", "program": "dft", "known_error": "On alloys and other crystals with few anions or none in our tests, it missed measured formation enthalpies by 0.05 eV per atom and volumes by 1.5% on average. Its competing phases and elements may have used any of our builds. Put on one zero, their energies agreed within 0.13 meV per atom in nine of ten, but about one magnetic run in fifty ended in another state."}, "notes": ["A learned potential took the relaxation's first steps, and DFT finished it. No distortion of lower symmetry was looked for, except any that an order of spins or orbitals brings, so the crystal may be unstable against one.", "The hull is built from a list of measured and predicted phases of these elements, in the same method. Most of those were relaxed by a learned potential and then loosely by DFT, which in a few left the potential's cell as it was.", "In our tests the cohesive energies of 22 transition metals missed by 0.4 eV per atom on average, and a compound carries its elements' errors in proportion.", "The states at the Fermi level are averaged over about 0.1 eV.", "A label such as Ni1 counts that element's sites, in the structure's order.", "The formation energy is relative to ferromagnetic fcc Ni, fcc Al and black As (not its usual form).", "Our list of phases has no other structure of this formula, so none was compared."], "values": {"formation_energy_eV_per_atom": -0.265, "energy_above_hull_meV_per_atom": 39, "cohesive_energy_eV_per_atom": 4.5, "band_gap_eV": 0.0, "states_at_fermi_level_per_eV_per_atom": 0.48, "unenhanced_sommerfeld_coefficient_mJ_per_K2_per_mol_of_atoms": 1.13, "density_g_per_cm3": 8.4, "volume_Å3_per_atom": 11.61, "magnetic_order": "none", "dimensions_of_bonding": 3, "is_polar": false, "nearest_neighbours_Å": {"Ni–As": 2.36, "Ni–Al": 2.44}, "neighbours": {"Ni1": "2 As at 2.36 Å, 7 Ni (2 at 2.49, 4 at 2.56 and 1 at 2.79 Å) and 2 Al at 2.58 Å", "Ni2": "2 Al at 2.44 Å, 8 Ni (2 at 2.49, 4 at 2.50 and 2 at 2.51 Å) and 2 As at 2.62 Å [2 more As at 3.26 Å]", "Ni3": "3 As (2 at 2.36 and 1 at 2.46 Å), 7 Ni at 2.50 to 2.58 Å and 1 Al at 2.51 Å", "Al": "12 Ni (4 at 2.44, 4 at 2.51 and 4 at 2.58 Å) [cuboctahedron]", "As": "10 Ni (6 at 2.36, 2 at 2.46 and 2 at 2.62 Å)"}, "shortest_distances_of_other_pairs_Å": {"Al–Al": 3.6}, "lowest_mixture_of_other_formulas": [{"formula": "Ni5AlAs", "space_group": "P4/mmm", "share_of_atoms": 0.636, "formation_energy_eV_per_atom": -0.369, "structure_is_by_analogy": true}, {"formula": "Ni12As5", "space_group": "I4/m", "share_of_atoms": 0.309, "formation_energy_eV_per_atom": -0.224, "structure_is_by_analogy": true}, {"formula": "Ni", "share_of_atoms": 0.054}], "energy_above_that_mixture_meV_per_atom": 39}, "structure": {"cell": {"a": 3.597, "b": 6.499, "c": 10.93}, "sites": [["Ni", "4g", 0, 0.2855, 0], ["Ni", "4i", 0, 0, 0.1514], ["Ni", "8l", 0, 0.2337, 0.3342], ["Al", "2b", 0, 0.5, 0.5], ["As", "4j", 0.5, 0, 0.3254]], "relaxed_in": "r²SCAN", "before_relaxation": {"source": "a calculated one from the Alexandria database", "space_group": "Immm", "cell": {"a": 3.653, "b": 6.564, "c": 11.008}, "sites": [["Ni", "4g", 0, 0.289, 0], ["Ni", "4i", 0, 0, 0.1493], ["Ni", "8l", 0, 0.2319, 0.3347], ["Al", "2b", 0, 0.5, 0.5], ["As", "4j", 0.5, 0, 0.3228]]}}, "notes_on_the_results": {"notes": ["Through its 2 As, Ni1 shares an edge with 1 Ni, and corners with 16 Ni (Ni–As–Ni 66 to 171°). Through its 2 As, Ni2 shares edges with 2 Ni, and corners with 14 Ni (Ni–As–Ni 59 to 126°). Through its 3 As, Ni3 shares edges with 4 Ni, and corners with 19 Ni (Ni–As–Ni 59 to 175°). That count leaves out Al.", "The relaxed crystal is itself among the listed phases, one from Alexandria.", "No lower state came from starting with parallel spins."]}, "run_times": {"relaxation_and_ground_state": ["The learned potential PET-OMat, first guess at the structure, which DFT may not use (11 atoms): 8 s on 4 vCPUs (Intel Xeon).", "r²SCAN single point, 5 runs (11 atoms): from 14 s (240 k-points, light settings) to 33 s (768 k-points) on 4 vCPUs (AMD EPYC), summing to 1.9 min.", "r²SCAN relaxation (11 atoms, 300 k-points, 8 steps): 14 s on 16 vCPUs (AMD EPYC).", "r²SCAN single point with band energies (11 atoms, 432 k-points, bands at 281 k-points): 17 s on 16 vCPUs (AMD EPYC).", "Together these used 16 vCPU-minutes."]}}